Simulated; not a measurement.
{"fragment": "AlH(CH3)", "formula": "AlCH4", "covered_by": "(EtCp)*, 5 in the cell, or 3.0 a nm²", "abbreviations": {"EtCp": "ethylcyclopentadienyl, C7H9"}, "face": "NiAl(110)", "about": "Part of a network of reactions for the thermal atomic layer deposition of NiAl on itself. The slab was cut from the crystal at rev-vdW-DF2's lattice (a = 2.881 Å), and is 6.2 Å thick, with its lowest 50% of atoms held and Al and Ni outermost. In rev-vdW-DF2 it had the lowest surface energy of 8 endings of 5 low-index faces that aren't polar, each in its smallest cell, at chemical potentials midway between those of the film's equilibria with its two neighbouring solids. In rev-vdW-DF2's tests of this slab with Cl, CO and an adatom, a finer k-mesh than the energies' moved an energy of adsorption by up to 0.02 eV (1.2%), a wider cell (where the site was the same) by 0.01 eV (1.1%), and more held layers by 0.04 eV (2.9%), where the percentages are of those energies' mean size.", "method": "Plane-wave PAW DFT in our DFT code. rev-vdW-DF2 made the structures and vibrations, from starts that learned potentials proposed, and r²SCAN+rVV10, optB88-vdW and RPBE are single points on those structures. optB88-vdW is close kin to rev-vdW-DF2, so their agreement shows little. RPBE has no dispersion, so it binds large fragments too weakly, to the slab and to each other. A star marks what is adsorbed. Energies are electronic, with no zero-point energy unless they say so. PET-MAD ran with D3 dispersion. The slab is Al56Ni56, with its lowest 56 atoms held, in a cell of 1.64 nm² by 27.5 Å, with a dipole correction. Its k-mesh is 2×2 shifted for structures and 3×3 for energies, which are extrapolated from a Gaussian smearing of 0.2 eV. Each energy had a search for lower electronic states. rev-vdW-DF2's also tested for a magnet, and the other methods have spin only where it found one. In a bond or a structure the slab's atoms are marked (s) and the layer's (l), and z is from the slab's highest atom under the layer alone. Atoms count as bonded within 1.22 times the sum of their covalent radii plus 0.1 Å, and hollows of different stacking aren't told apart. Wavenumbers are with the slab held still, so by the reduced mass the stretch of a bond to one of its atoms is too low, by up to about half where that atom is much the lighter. The layer is held still too, so the stretch of a heavy atom's bond to one of its light atoms can be several times too low. The layer's copies are spectators, and whatever the equation names is added to them. Every structure has that same count, which stay whole on the slab but are arranged anew, and its energy is taken against the layer alone, as its own search arranged it, which needn't be the lowest way. What is added can squeeze the spectators into the rest of a small cell, which can cost more than on a wide face at this coverage. Only a metal atom that is added, bare or in a complex, may bond to spectators, and not if one of its ligands is their like. Any other bond to one counts as another species, and so as another step. Whether such a layer would form, or last at a process's temperature, isn't tested here.", "the_layer_alone_in_rev-vdW-DF2": {"copies_by_their_bonds": {"C to 1 Al; C to 1 Al and 1 Ni; C to 1 Ni (×3)": 1, "C to 1 Al; C to 1 Ni": 1, "C to 1 Al": 1, "C to 1 Al; C to 1 Al and 1 Ni (×2); C to 1 Ni (×2)": 1, "C to 1 Al (×2); C to 1 Ni": 1}}, "known_errors": ["Against 9 binding energies of H, O and small molecules on Ru, Rh and Ir, derived from measurements, the mean absolute error was 0.33 eV (29% of the mean size) in rev-vdW-DF2, 0.49 (43%) in r²SCAN+rVV10, 0.33 (29%) in optB88-vdW and 0.29 (25%) in RPBE. In rev-vdW-DF2, all of them were too strong. RPBE's error is mostly that of NH₃ and two alkanes, which it binds too weakly or not at all. In rev-vdW-DF2, 7 differences between them of over 0.2 eV (0.61 on average) were 25% off, and 100% had the right sign. So rev-vdW-DF2 missed our pass mark (0.2 eV and 25%, with differences under 50% off and 85% right in sign). Trends between faces are barely tested. No measured case had a halogen, a precursor or a large ligand, or was on Mo or a compound.", "In all 26 whole reactions that were checked against tabulated enthalpies (of metal halides, carbonyls and RuO₄), all four methods put the way from the gaseous precursor to the film too far uphill, by a mean 1.6 to 1.9 eV a molecule (47% to 57% of the mean size). Their spread doesn't show this error, and how it's shared among the steps is unknown.", "That check is of clean faces. Among spectators only two values were checked, water's binding among O on Ru and CO's barrier to burning among O on Rh (with 0.44 of a layer, against the measured 0.5), and the mean absolute error was 0.18 eV (20% of the mean size) in rev-vdW-DF2, 0.33 (37%) in r²SCAN+rVV10, 0.18 (21%) in optB88-vdW and 0.27 (30%) in RPBE. These are too few for a pass.", "A lower arrangement may exist. A fragment that is no step's reactant has seldom had such a start.", "Of 161 random states and tops on covered faces, a search twice as long from another seed found one lower by over 0.1 eV for 29 (18%), by 1.12 eV at most, and only a higher one for 25. It found one for 1 of the 2 that had none.", "In 14 random cases with no spin in the narrower cells, VASP's r²SCAN+rVV10 gave the saddles' heights over their two ends within 0.008 eV of this program's on average (1.0% of their mean size), and 0.04 eV at worst."], "search": "The learned potential PET-MAD relaxed 70 starts, and then 32 changes to the lowest. Some were set aside, as a spectator rose out of contact with the slab (27 starts); two spectators came within bonding distance (5 starts); it broke up (2 starts). Another learned potential relaxed the lowest again. DFT relaxed 4 of the proposed structures.", "reaction": "Al(solid) + CH4(g) → AlH(CH3)*", "its_energy_eV": {"covered": {"rev-vdW-DF2": -0.06, "r²SCAN+rVV10": -0.36, "optB88-vdW": 0.06, "RPBE": 0.44, "range": "0.80 eV, 348% of their mean size (0.42 eV without RPBE)", "signs": "differ"}, "clean": {"rev-vdW-DF2": -0.49, "r²SCAN+rVV10": -0.67, "optB88-vdW": -0.54, "RPBE": -0.11}}, "rise_from_the_clean_face_eV": {"rev-vdW-DF2": 0.43, "r²SCAN+rVV10": 0.31, "optB88-vdW": 0.6, "RPBE": 0.55, "range": "0.29 eV, 61% of their mean size (0.29 eV without RPBE)", "signs": "agree"}, "in_rev-vdW-DF2": {"bonded": "Al to 2 Al and 2 Ni; H to 1 Ni", "bonded_on_the_clean_face": "Al to 2 Al and 2 Ni; H to 1 Ni", "bonds_to_the_slab_Å": {"Al1–Ni(s)": [2.33, 2.37], "Al1–Al(s)": [2.74, 2.81], "H6–Ni(s)": [1.55]}, "own_bonds_Å": {"Al1–C2": 1.98, "C2–H3": 1.1, "C2–H4": 1.1, "C2–H5": 1.1, "Al1–H6": 1.87}, "bader_charge_e": 0.5, "bader_charges_e": {"Al1": 1.67, "C2": -0.72, "H3": 0.0, "H4": -0.01, "H5": 0.0, "H6": -0.45}, "work_function_eV": {"the_layer_alone": 3.74, "with_it": 3.65}, "wavenumbers_cm-1": "91 113 144 167 202 247 315 607 620 643 880 1169 1394 1399 1661 2918 2990 3002", "to_the_nearest_spectators_Å": ["H6–H(l) 1.98", "Al1–H(l) 2.72", "H6–H(l) 2.72"], "structure_Å": "Al1 0.00 0.00 1.52; C2 -0.01 0.25 3.48; H3 0.17 -0.69 4.03; H4 0.74 0.98 3.82; H5 -1.00 0.61 3.80; H6 -1.58 -0.97 1.27; Al(s) -1.25 1.55 -0.37; Al(s) 1.16 -1.78 -0.32; Ni(s) 1.14 0.72 -0.39; Ni(s) -1.27 -0.94 -0.25; H(l) -1.66 -2.10 2.89; H(l) 2.29 -0.97 2.62; H(l) -3.55 -2.83 1.37"}, "notes": ["Some of the clean face's values are from a cell of another width."], "doubts": ["Some of these results are doubtful; see the notes after them."], "notes_on_the_results": {"doubts": ["In rev-vdW-DF2 1 of 4 starts of AlH(CH3)* didn't stay as they were. The lowest of those bonded to a spectator, or changed or pushed off one, 0.34 eV below the given state, which may be short-lived."]}, "run_times": ["a search for a fragment's layers with the learned potential PET-MAD (256 atoms): 5,318 s on 16 vCPUs (AMD EPYC).", "anneals by molecular dynamics, and relaxations with a learned potential, and not DFT (192 atoms): 163 s on one shared H100.", "relaxations with a learned potential, and not DFT, 2 runs (192 to 198 atoms): 3 to 4 s each on one shared H100.", "rev-vdW-DF2 relaxation of a slab in our DFT code, 8 runs (192 to 198 atoms): 376 to 1,677 s each on 16 vCPUs (AMD EPYC, Intel Xeon).", "rev-vdW-DF2 single point on a slab in our DFT code, with a search for lower electronic states, 4 runs (192 to 198 atoms): 77 to 723 s each on 16 vCPUs (AMD EPYC).", "a search for a fragment's poses with the learned potential PET-MAD (118 atoms): 450 s on 16 vCPUs (Intel Xeon).", "a search for a fragment's poses among spectators with the learned potential PET-MAD (198 atoms): 1,598 s on 16 vCPUs (AMD EPYC).", "r²SCAN+rVV10 single point on a slab in our DFT code, with a search for lower electronic states, 2 runs (192 to 198 atoms): 382 to 998 s each on 16 vCPUs (AMD EPYC, Intel Xeon).", "optB88-vdW single point on a slab in our DFT code, with a search for lower electronic states, 2 runs (192 to 198 atoms): 108 to 368 s each on 16 vCPUs (AMD EPYC, Intel Xeon).", "RPBE single point on a slab in our DFT code, with a search for lower electronic states, 2 runs (192 to 198 atoms): 77 to 93 s each on 16 vCPUs (AMD EPYC).", "rev-vdW-DF2 force constants of an adsorbate by finite differences in our DFT code (198 atoms): 2,495 s on 16 vCPUs (Intel Xeon)."]}